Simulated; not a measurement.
{"material": "amorphous Hf₆₁Al₂₂Si₁₇ oxynitride with 38% N", "family": "amorphous high-κ oxides", "design": {"base": "Hf", "second": "Al", "second_percent": 22, "third": "Si", "third_percent": 17, "fourth": null, "fourth_percent": 0, "nitrogen": 38}, "nominal_atomic_percent": {"Al": 8.5, "Hf": 23.57, "N": 23.32, "O": 38.05, "Si": 6.57}, "method": "The learned potential PET-MAD-S 1.6 cooled 6 melts of about 99 atoms (starting temperature 4200 to 4500 K) at 93 to 98 K/ps, with its pressure corrected to DFT's, to 45% of their starting temperature, and then to 300 K in a few ps. r²SCAN+rVV10 then relaxed each glass's atoms and volume at 0 K. Springs kept the hot anions from pairing. So fast a quench leaves more disorder than a real glass has, and the composition may really crystallise or unmix. VASP then calculated the cells in r²SCAN+rVV10 at one k-point, without spin. A cell counts as relaxed if no force is over 0.15 eV/Å. A learned potential proposes how the ions follow a strain or a field, and directions in which it slides are pinned. That can leave one cell's modulus a fifth too high. The moduli are Voigt's averages, an upper bound. Neighbours are counted within 1.32 times the cation's usual distance to its three nearest anions, and their means are over the cations. The mean bond length averages each kind of bond's median. The formation energy is from the elements' crystals and molecules, whose runs had their own cutoff and k-meshes, with no correction. The electrons' responses are plain r²SCAN's. The spectrum is of independent electrons on a finer mesh, with the empty bands raised by HSE06's shift. Tauc's line is fitted where α is 30,000 to 200,000 per cm, and no gap is given where it ends well below the cells' lowest transitions. The index is at 633 nm, from ε∞ in a finite field, with that spectrum's dispersion.", "check_against_measurements": {"summary": "Against measurements on dense films and bulk glasses of oxides and oxynitrides, this method's mean error, and its root-mean-square error in a change, were: density 1% low and 5% (45 cases); Young's modulus 18% low and 21% (29 cases); index 1% high and 3% (34 cases); dielectric constant κ 3% low and 37% (76 cases); Tauc gap 13% low and 23% (31 cases, and 1 with no value). Over amorphous materials of all sorts, they were 1% high and 2% for 50 bond lengths, and 1% high and 13% for 53 coordination numbers. No formation energy or thermal conductivity was compared.", "properties": {"density": {"bar": "met", "least_change_taken_as_resolved": "12%"}, "Young's modulus": {"bar": "missed, with an error in a change of 21% (23% among films), against a bar of 11% and 64% for predicting no change", "least_change_taken_as_resolved": "26%"}, "refractive index": {"bar": "missed, with an error in a change of 4.1% among films, against a bar of 3.5% and 19% for predicting no change", "least_change_taken_as_resolved": "7%"}, "dielectric constant κ": {"bar": "missed, with an error in a change of 37% (45% among films), against a bar of 15% and 90% for predicting no change", "least_change_taken_as_resolved": "57%"}, "Tauc gap": {"bar": "missed, with an error in a change of 23%, against a bar of 9% and 39% for predicting no change", "least_change_taken_as_resolved": "26%"}, "mean bond length": {"bar": "missed, with an error in a change of 2.7% among films, against a bar of 2% and 22% for predicting no change", "least_change_taken_as_resolved": "4%"}, "mean coordination number": {"bar": "missed, with an error in a change of 13% (15% among films), against a bar of 10% and 69% for predicting no change", "least_change_taken_as_resolved": "17%"}}}, "density_g_per_cm3": {"mean": 7.597, "standard_error": 0.05, "cells": 6}, "youngs_modulus_gpa": {"mean": 163.316, "standard_error": 5.657, "cells": 6}, "refractive_index": {"mean": 2.178, "standard_error": 0.009, "cells": 4}, "static_dielectric_constant": {"mean": 16.771, "standard_error": 0.596, "cells": 4}, "tauc_gap_ev": {"mean": 3.798, "standard_error": 0.1, "cells": 4}, "mean_coordination": {"mean": 5.287, "standard_error": 0.045, "cells": 6}, "mean_bond_length_angstrom": {"mean": 2.021, "standard_error": 0.004, "cells": 6}, "formation_energy_ev_per_atom": {"mean": -2.694, "standard_error": 0.008, "cells": 6}, "reuss_lower_bound_on_youngs_modulus_gpa": 151.954, "neighbours": {"Al": {"N": {"number": 1.725, "median_distance_angstrom": 1.871}, "O": {"number": 2.588, "median_distance_angstrom": 1.807}}, "Hf": {"N": {"number": 2.393, "median_distance_angstrom": 2.143}, "O": {"number": 3.593, "median_distance_angstrom": 2.124}}, "N": {"Al": {"number": 0.633, "median_distance_angstrom": 1.871}, "Hf": {"number": 2.41, "median_distance_angstrom": 2.143}, "Si": {"number": 0.655, "median_distance_angstrom": 1.723}}, "O": {"Al": {"number": 0.584, "median_distance_angstrom": 1.807}, "Hf": {"number": 2.226, "median_distance_angstrom": 2.124}, "Si": {"number": 0.296, "median_distance_angstrom": 1.656}}, "Si": {"N": {"number": 2.333, "median_distance_angstrom": 1.723}, "O": {"number": 1.718, "median_distance_angstrom": 1.656}}}, "spectrum": {"note": "Near and below the gap it includes the defect states that so fast a quench leaves.", "photon_energy_ev": [2.8, 3.3, 3.8, 4.3, 4.8, 5.3, 5.8, 6.3, 6.8], "epsilon_2": [0.0, 0.0, 0.029, 0.289, 0.894, 1.762, 2.736, 3.799, 4.265]}, "notes_on_the_results": {"remarks": ["HSE06's highest filled and lowest empty levels at Γ, which may be a defect's, lie 3.51, 4.08, 3.73, 4.11 eV apart in the cells. It puts the six levels on each side of the gap 0.88 eV further apart, on average, than r²SCAN does.", "Tauc's line is fitted to the cells' mean r²SCAN spectrum of independent electrons, raised by that much, where α is 30,000 to 200,000 cm⁻¹. α first reaches 10,000 cm⁻¹ at 4.05 eV and 100,000 cm⁻¹ at 4.90 eV.", "The cells' own indices are 2.203, 2.165, 2.179, 2.165, and those cells' mean density is 7.628 g/cm³."]}, "run_times": ["melt and quench on the learned potential PET-MAD-S 1.6 (with VASP's single points, to correct its pressure), 6 runs (96 to 101 atoms): 3,044 to 4,038 s each on 4 vCPUs (Intel Xeon).", "r²SCAN+rVV10 relaxation in VASP, 6 runs (96 to 101 atoms): 240 to 3,306 s each on 16 vCPUs (AMD EPYC, Intel Xeon).", "r²SCAN response to a field in VASP, 4 runs (96 to 101 atoms): 897 to 4,258 s each on 16 vCPUs (AMD EPYC, Intel Xeon).", "r²SCAN+rVV10 force constants in VASP, 4 runs (96 to 101 atoms): 452 to 1,312 s each on 16 vCPUs (AMD EPYC, Intel Xeon).", "r²SCAN+rVV10 elastic constants in VASP, 6 runs (96 to 101 atoms): 728 to 1,534 s each on 16 vCPUs (AMD EPYC, Intel Xeon).", "HSE06 levels in VASP, 4 runs (96 to 101 atoms): 210 to 350 s each on 16 vCPUs (AMD EPYC).", "r²SCAN optical spectrum in VASP, 4 runs (96 to 101 atoms): 488 to 1,264 s each on 16 vCPUs (AMD EPYC, Intel Xeon)."]}